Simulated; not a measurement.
{"material": "amorphous SiO₂/largely crystalline HfO₂ with an oxide layer of 75% Po and 25% Lu", "family": "dipole layers between amorphous silica and largely crystalline hafnia", "design": {"dopant": "Lu", "codopant": "Po", "share": 75}, "added_cations_1e14_per_cm2": {"Lu": 1.81, "Po": 5.44}, "method": "Learned potentials made this structure. NEP89 quenched the two films, and PET-MAD relaxed them, and then, with every mass set to 25 u, melted the middle of the stack at 5000 K, held it at 3200 K for 4.5 ps, cooled it to 1400 K in 9 ps and then to 100 K, and relaxed it. r²SCAN at 500 eV (PAW, Γ point, dipole correction) then relaxed it for up to 12 steps, towards 0.12 eV/Å. Atoms tagged 0 stayed where the potentials put them, and those tagged 2 moved as one body. The undoped stacks' and crystalline oxides' values were calculated beforehand in the DFT code, with the same PAW files. A threshold shift is the vacuum step of a blank, which is the same stack with a layer of HfO₂, less this stack's.", "check_against_measurements": "This method missed its check: for six elements, differences between mean shifts were 0.32 V off, where 0.25 was allowed and predicting no change gives 0.44. That supports a large change's direction, and not its size. The other quantities are unchecked. No measured shift was compared for Lu. No measured shift was compared for Po.", "limits": "There is no silicon channel, gate metal or fixed charge, and the layer was put at the interface by hand. The potentials have no explicit long-range electrostatics. PET-MAD's energies favour large dipoles more than r²SCAN's do, so it probably exaggerates differences between layers. The slab's free faces can set its gap. The melt's height is fixed by an assumed volume for each oxide, which the added thickness mostly repeats.", "note": "This is one small glass. Its step scatters from glass to glass by 0.6 to 1.2 V, depending on the layer, so only the mean of many is a prediction. A state's shares are as the DFT code divides it among the atoms, and another division would give other shares.", "zero_of_the_shifts": "The blank only adds HfO₂ to HfO₂, which should shift nothing, yet its vacuum step lies 0.26 ± 0.05 V from that of the stack with no layer, for an unknown cause. So the zero of these shifts is unsure by about that much, and those from the blank were mostly more negative than the measured ones.", "threshold_shift_of_all_cells_V": {"mean": -0.796, "standard_error": 0.071, "cells": 125, "mean_from_the_stack_with_no_layer": -0.527}, "r2SCAN": {"vacuum_step_hafnia_less_silica_eV": -0.774, "slab_gap_eV": 2.843, "highest_filled_state_shares": {"O": 0.95, "Si": 0.0, "Hf": 0.05, "Po": 0.0, "Lu": 0.0}, "lowest_empty_state_shares": {"O": 0.46, "Si": 0.02, "Hf": 0.03, "Po": 0.49, "Lu": 0.0}, "threshold_shift_V": -0.797, "largest_force_left_eV_per_angstrom": 0.141, "dopants": {"Lu": {"effective_coordination_number": 5.62, "oxygen_bond_angstrom": 2.226, "share_of_its_oxygens_on_Si": 0.08, "share_of_its_oxygens_on_Hf": 1.0}, "Po": {"effective_coordination_number": 3.84, "oxygen_bond_angstrom": 2.104, "share_of_its_oxygens_on_Si": 0.48, "share_of_its_oxygens_on_Hf": 0.56}}, "Si_O_Si_bridges": 40, "oxygens_on_one_Si": 17, "O_O_bonds": 0}, "structure_from_the_learned_potentials": {"cell_angstrom": [10.5, 10.5, 29.0], "elements": "O Si Si O O Si Si O O Si O O O O O O Si Si O O O O O Si O O O O O Si O O Si Si Si O O O O O Si O Si O O Si O Si O O O O O O Si Si Si O Si O Si O O O O O Si Si Si O O O O O O O Hf O O Hf Hf O Hf O Hf O O Hf O O O Hf O O Hf O Hf O O Hf O O O O Hf O O O Hf Hf O O O Hf O Hf O Hf O O O Hf O Hf O Hf O O O Hf O O Hf O O Hf O Hf O O O Hf O O O O O O O O Po O O Lu O O Po Po Po O Po O Po O Lu O O", "tags": "01110110100100100000110011110000010110001101001101000110001101001101100012212112121121211212222111121122221221122221211121122112121112212211212211111111111111111111111", "positions_angstrom": [[3.617, 1.126, 7.328], [0.369, 10.167, 13.002], [8.259, 9.7, 11.057], [8.086, 0.559, 10.162], [2.63, 7.328, 5.501], [3.666, 4.317, 12.884], [1.279, 1.802, 10.756], [6.095, 4.151, 5.738], [2.579, 5.448, 12.383], [1.507, 3.139, 6.124], [9.418, 0.23, 5.955], [1.891, 7.695, 10.046], [2.141, 4.634, 5.885], [0.182, 6.115, 5.947], [6.276, 3.005, 10.099], [10.441, 2.784, 5.792], [6.279, 2.517, 5.928], [1.749, 6.162, 6.277], [7.219, 9.412, 6.806], [8.988, 1.961, 7.878], [4.35, 8.981, 10.608], [9.307, 10.127, 12.227], [2.459, 2.173, 5.227], [8.832, 9.543, 6.908], [6.106, 2.269, 12.892], [5.42, 6.729, 11.153], [8.813, 8.336, 10.372], [10.362, 6.111, 11.017], [9.32, 8.074, 6.511], [2.61, 7.685, 8.597], [4.846, 8.746, 6.268], [6.202, 2.205, 7.527], [6.778, 5.261, 6.728], [0.024, 8.116, 16.703], [9.443, 6.507, 6.883], [0.062, 1.374, 9.798], [1.194, 0.684, 11.98], [1.699, 2.822, 7.719], [9.465, 6.393, 8.514], [7.808, 2.2, 5.476], [10.106, 7.362, 13.807], [4.698, 5.103, 13.882], [3.26, 8.761, 6.044], [7.841, 5.99, 10.727], [5.09, 1.649, 5.212], [9.194, 1.832, 6.253], [2.628, 1.669, 9.804], [5.161, 10.042, 11.51], [9.324, 9.931, 8.406], [3.133, 3.027, 13.759], [3.969, 6.852, 8.91], [2.619, 8.9, 7.522], [6.53, 4.688, 8.228], [0.289, 5.95, 14.198], [5.488, 2.481, 11.424], [3.077, 2.262, 8.355], [6.088, 8.315, 7.174], [6.265, 6.781, 6.684], [9.129, 6.748, 10.11], [1.155, 3.346, 11.22], [3.602, 1.123, 5.697], [4.344, 3.664, 11.56], [8.343, 5.433, 6.384], [1.749, 6.509, 7.885], [5.009, 1.007, 10.898], [9.858, 8.123, 15.237], [5.746, 3.326, 8.605], [9.243, 0.903, 9.071], [5.003, 7.656, 9.91], [5.972, 8.356, 8.807], [3.092, 10.142, 5.194], [4.138, 3.494, 8.455], [7.095, 1.148, 18.115], [0.319, 8.05, 21.782], [0.367, 9.801, 23.737], [6.81, 9.742, 20.084], [1.733, 9.799, 22.262], [1.022, 6.851, 16.924], [1.644, 6.009, 19.98], [6.982, 2.792, 22.281], [7.981, 6.128, 17.9], [5.571, 1.047, 21.792], [2.528, 6.177, 18.186], [1.559, 1.18, 18.016], [9.574, 4.544, 23.373], [10.043, 0.389, 14.361], [8.426, 9.797, 23.802], [5.632, 4.351, 19.587], [7.464, 1.884, 15.292], [8.093, 4.542, 21.994], [2.837, 1.529, 16.012], [6.982, 6.294, 22.28], [3.169, 9.797, 23.797], [8.428, 6.297, 23.802], [1.733, 2.798, 22.26], [3.558, 7.76, 18.944], [5.426, 8.205, 19.639], [4.37, 9.627, 15.593], [9.374, 10.274, 19.555], [6.985, 9.794, 22.276], [1.646, 10.014, 20.13], [6.28, 6.324, 19.96], [5.612, 2.793, 23.753], [5.566, 4.542, 21.794], [1.732, 6.299, 22.262], [2.848, 8.05, 21.978], [4.582, 10.131, 18.973], [8.097, 8.044, 21.989], [9.572, 8.046, 23.372], [0.158, 4.502, 19.705], [5.934, 7.805, 13.902], [5.568, 8.038, 21.794], [8.427, 2.792, 23.806], [9.574, 1.046, 23.371], [5.613, 6.291, 23.753], [4.681, 5.217, 15.909], [0.317, 4.548, 21.781], [5.739, 1.134, 19.669], [1.433, 2.825, 20.21], [4.874, 3.171, 16.215], [0.369, 2.799, 23.738], [0.859, 0.898, 16.006], [1.787, 10.265, 14.246], [4.315, 4.547, 23.375], [5.612, 9.795, 23.743], [5.89, 8.088, 15.902], [9.123, 5.702, 19.429], [2.85, 1.047, 21.976], [6.786, 2.814, 20.252], [4.315, 8.046, 23.375], [0.235, 2.848, 15.876], [6.507, 6.178, 16.161], [0.345, 1.078, 19.691], [2.846, 4.551, 21.978], [0.368, 6.297, 23.739], [8.128, 9.795, 18.197], [0.321, 1.052, 21.78], [4.317, 1.046, 23.373], [7.387, 9.581, 15.978], [6.952, 4.377, 18.124], [8.099, 1.045, 21.986], [0.577, 4.864, 15.903], [3.17, 2.798, 23.789], [3.17, 6.3, 23.794], [6.732, 9.536, 11.674], [9.617, 2.73, 19.036], [9.249, 5.222, 16.677], [4.163, 4.986, 18.213], [2.656, 4.837, 16.089], [0.551, 8.482, 13.008], [8.456, 2.568, 17.238], [1.013, 9.402, 16.861], [9.246, 8.067, 17.706], [2.631, 9.704, 18.39], [4.432, 2.582, 19.197], [4.048, 7.138, 16.22], [6.875, 6.294, 12.594], [4.486, 1.808, 14.743], [7.883, 0.225, 14.321], [8.634, 7.319, 13.111], [1.684, 5.399, 10.527], [9.436, 0.693, 17.032], [3.289, 8.8, 14.099], [4.401, 10.131, 12.965], [2.922, 2.985, 17.69], [1.247, 4.431, 17.997], [6.643, 8.125, 17.985]]}, "structure_after_r2SCAN": {"cell_angstrom": [10.5, 10.5, 29.0], "elements": "O Si Si O O Si Si O O Si O O O O O O Si Si O O O O O Si O O O O O Si O O Si Si Si O O O O O Si O Si O O Si O Si O O O O O O Si Si Si O Si O Si O O O O O Si Si Si O O O O O O O Hf O O Hf Hf O Hf O Hf O O Hf O O O Hf O O Hf O Hf O O Hf O O O O Hf O O O Hf Hf O O O Hf O Hf O Hf O O O Hf O Hf O Hf O O O Hf O O Hf O O Hf O Hf O O O Hf O O O O O O O O Po O O Lu O O Po Po Po O Po O Po O Lu O O", "tags": "01110110100100100000110011110000010110001101001101000110001101001101100012212112121121211212222111121122221221122221211121122112121112212211212211111111111111111111111", "positions_angstrom": [[3.617, 1.126, 7.328], [0.319, 10.378, 12.951], [8.226, 9.724, 11.031], [8.043, 0.575, 10.116], [2.63, 7.328, 5.501], [3.707, 4.386, 12.825], [1.261, 1.882, 10.695], [6.095, 4.151, 5.738], [2.63, 5.497, 12.282], [1.507, 3.139, 6.124], [9.418, 0.23, 5.955], [1.888, 7.713, 10.037], [2.141, 4.634, 5.885], [0.182, 6.115, 5.947], [6.324, 2.993, 10.068], [10.441, 2.784, 5.792], [6.279, 2.517, 5.928], [1.749, 6.162, 6.277], [7.219, 9.412, 6.806], [8.988, 1.961, 7.878], [4.33, 8.983, 10.596], [9.274, 10.224, 12.164], [2.459, 2.173, 5.227], [8.832, 9.543, 6.908], [6.274, 2.208, 12.792], [5.437, 6.736, 11.138], [8.768, 8.358, 10.34], [10.369, 6.172, 11.008], [9.32, 8.074, 6.511], [2.61, 7.685, 8.597], [4.846, 8.746, 6.268], [6.202, 2.205, 7.527], [6.778, 5.261, 6.728], [-0.053, 8.449, 16.551], [9.443, 6.507, 6.883], [0.043, 1.385, 9.777], [1.199, 0.824, 11.939], [1.699, 2.822, 7.719], [9.465, 6.393, 8.514], [7.808, 2.2, 5.476], [10.078, 7.608, 13.684], [4.764, 5.164, 13.801], [3.26, 8.761, 6.044], [7.849, 5.993, 10.729], [5.09, 1.649, 5.212], [9.194, 1.832, 6.253], [2.627, 1.688, 9.797], [5.122, 10.06, 11.495], [9.324, 9.931, 8.406], [3.105, 3.137, 13.714], [3.969, 6.852, 8.91], [2.619, 8.9, 7.522], [6.53, 4.688, 8.228], [0.298, 6.225, 14.084], [5.548, 2.456, 11.379], [3.077, 2.262, 8.355], [6.088, 8.315, 7.174], [6.265, 6.781, 6.684], [9.112, 6.767, 10.103], [1.119, 3.438, 11.089], [3.602, 1.123, 5.697], [4.43, 3.652, 11.57], [8.343, 5.433, 6.384], [1.749, 6.509, 7.885], [4.99, 1.02, 10.851], [9.796, 8.422, 15.08], [5.746, 3.326, 8.605], [9.226, 0.904, 9.061], [5.002, 7.665, 9.908], [5.972, 8.356, 8.807], [3.092, 10.142, 5.194], [4.138, 3.494, 8.455], [7.007, 1.551, 17.904], [0.333, 8.462, 21.594], [0.382, 10.213, 23.549], [6.778, 10.155, 19.882], [1.748, 10.212, 22.074], [0.964, 7.201, 16.774], [1.612, 6.415, 19.83], [6.997, 3.205, 22.092], [7.906, 6.522, 17.776], [5.585, 1.46, 21.604], [2.455, 6.573, 18.073], [1.397, 1.56, 17.874], [9.588, 4.956, 23.184], [9.995, 0.767, 14.177], [8.44, 10.209, 23.614], [5.606, 4.741, 19.419], [7.545, 2.457, 15.121], [8.108, 4.955, 21.806], [2.804, 1.714, 16.059], [6.996, 6.706, 22.092], [3.183, 10.21, 23.608], [8.442, 6.709, 23.614], [1.747, 3.211, 22.071], [3.546, 8.175, 18.64], [5.393, 8.643, 19.432], [4.255, 9.903, 15.528], [9.309, 10.65, 19.343], [7.0, 10.207, 22.088], [1.627, 10.426, 19.946], [6.285, 6.74, 19.66], [5.626, 3.205, 23.564], [5.581, 4.954, 21.606], [1.746, 6.712, 22.074], [2.863, 8.462, 21.79], [4.525, 10.555, 18.838], [8.111, 8.457, 21.8], [9.587, 8.458, 23.184], [0.088, 4.874, 19.559], [6.017, 7.928, 13.737], [5.582, 8.451, 21.605], [8.441, 3.205, 23.617], [9.589, 1.458, 23.183], [5.627, 6.703, 23.565], [4.62, 5.487, 15.827], [0.331, 4.96, 21.592], [5.721, 1.544, 19.504], [1.476, 3.226, 19.974], [4.79, 3.432, 16.175], [0.384, 3.211, 23.55], [0.721, 1.223, 15.862], [1.714, 10.499, 14.226], [4.33, 4.959, 23.186], [5.626, 10.207, 23.555], [5.876, 8.444, 15.667], [9.073, 6.088, 19.275], [2.865, 1.459, 21.788], [6.786, 3.218, 20.059], [4.33, 8.458, 23.186], [0.195, 3.183, 15.751], [6.414, 6.53, 16.106], [0.26, 1.456, 19.549], [2.861, 4.964, 21.79], [0.383, 6.709, 23.55], [8.069, 10.231, 17.968], [0.336, 1.465, 21.592], [4.331, 1.458, 23.184], [7.206, 10.072, 15.605], [6.919, 4.7, 17.93], [8.114, 1.458, 21.797], [0.537, 5.176, 15.79], [3.184, 3.21, 23.601], [3.184, 6.712, 23.605], [6.703, 9.582, 11.649], [9.561, 3.13, 18.928], [9.175, 5.518, 16.561], [4.106, 5.396, 18.05], [2.604, 5.119, 15.935], [0.573, 8.702, 12.922], [8.396, 3.026, 17.098], [0.905, 9.742, 16.743], [9.134, 8.422, 17.508], [2.593, 10.148, 18.18], [4.399, 3.008, 19.096], [3.98, 7.441, 15.74], [6.886, 6.391, 12.585], [4.369, 1.992, 14.842], [7.804, 0.827, 14.056], [8.634, 7.456, 12.98], [1.66, 5.475, 10.485], [9.334, 1.057, 16.823], [3.147, 8.995, 14.108], [4.372, 10.188, 12.94], [2.766, 3.315, 17.731], [1.17, 4.832, 17.856], [6.552, 8.601, 17.741]]}, "run_times": ["melt and quench of 2 cells with the learned potential PET-MAD, 64 runs (167 atoms): 2,198 to 5,566 s each on 4 vCPUs (AMD EPYC, Intel Xeon).", "r²SCAN relaxation, 126 runs (167 atoms): 464 to 2,508 s each on 16 vCPUs (AMD EPYC, Intel Xeon).", "HSE06 single point, 4 runs (167 atoms): 649 to 1,400 s each on 16 vCPUs (AMD EPYC, Intel Xeon)."]}